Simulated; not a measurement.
{"material": "amorphous SiO₂/largely crystalline HfO₂ with an oxide layer of 50% Ca and 50% U", "family": "dipole layers between amorphous silica and largely crystalline hafnia", "design": {"dopant": "U", "codopant": "Ca", "share": 50}, "added_cations_1e14_per_cm2": {"Ca": 3.63, "U": 3.63}, "method": "Learned potentials made this structure. NEP89 quenched the two films, and PET-MAD relaxed them, and then, with every mass set to 25 u, melted the middle of the stack at 5000 K, held it at 3200 K for 4.5 ps, cooled it to 1400 K in 9 ps and then to 100 K, and relaxed it. r²SCAN at 500 eV (PAW, Γ point, dipole correction) then relaxed it for up to 12 steps, towards 0.12 eV/Å. Atoms tagged 0 stayed where the potentials put them, and those tagged 2 moved as one body. The undoped stacks' and crystalline oxides' values were calculated beforehand in the DFT code, with the same PAW files. A threshold shift is the vacuum step of a blank, which is the same stack with a layer of HfO₂, less this stack's.", "check_against_measurements": "This method missed its check: for six elements, differences between mean shifts were 0.32 V off, where 0.25 was allowed and predicting no change gives 0.44. That supports a large change's direction, and not its size. The other quantities are unchecked. No measured shift was compared for Ca. No measured shift was compared for U.", "limits": "There is no silicon channel, gate metal or fixed charge, and the layer was put at the interface by hand. The potentials have no explicit long-range electrostatics. PET-MAD's energies favour large dipoles more than r²SCAN's do, so it probably exaggerates differences between layers. The slab's free faces can set its gap. The melt's height is fixed by an assumed volume for each oxide, which the added thickness mostly repeats.", "note": "This is one small glass. Its step scatters from glass to glass by 0.6 to 1.2 V, depending on the layer, so only the mean of many is a prediction. A state's shares are as the DFT code divides it among the atoms, and another division would give other shares.", "zero_of_the_shifts": "The blank only adds HfO₂ to HfO₂, which should shift nothing, yet its vacuum step lies 0.26 ± 0.05 V from that of the stack with no layer, for an unknown cause. So the zero of these shifts is unsure by about that much, and those from the blank were mostly more negative than the measured ones.", "threshold_shift_of_all_cells_V": {"mean": -0.321, "standard_error": 0.074, "cells": 124, "mean_from_the_stack_with_no_layer": -0.041}, "r2SCAN": {"vacuum_step_hafnia_less_silica_eV": -1.149, "slab_gap_eV": 1.209, "highest_filled_state_shares": {"O": 0.93, "Si": 0.03, "Hf": 0.0, "U": 0.03, "Ca": 0.02}, "lowest_empty_state_shares": {"O": 0.1, "Si": 0.0, "Hf": 0.01, "U": 0.89, "Ca": 0.0}, "threshold_shift_V": -0.41, "largest_force_left_eV_per_angstrom": 0.078, "dopants": {"Ca": {"effective_coordination_number": 4.29, "oxygen_bond_angstrom": 2.31, "share_of_its_oxygens_on_Si": 0.77, "share_of_its_oxygens_on_Hf": 0.08}, "U": {"effective_coordination_number": 4.2, "oxygen_bond_angstrom": 2.004, "share_of_its_oxygens_on_Si": 0.16, "share_of_its_oxygens_on_Hf": 0.63}}, "Si_O_Si_bridges": 44, "oxygens_on_one_Si": 8, "O_O_bonds": 0}, "structure_from_the_learned_potentials": {"cell_angstrom": [10.5, 10.5, 30.0], "elements": "O O Si O O O O Si Si O O Si O O O Si O O Si Si Si O O Si O O O Si O O Si Si O O O O O Si Si O O O Si Si O O Si O O Si O O O O O O O O O Si O Si Si O O O O Si Si O O Si O Hf O Hf O Hf Hf O O Hf Hf O O O O Hf O O O O O O O Hf O Hf O Hf O Hf O O Hf O O Hf O O O Hf O Hf O O O O O Hf O O O Hf O O O O Hf Hf O Hf Hf Hf O O O Hf O O O O O Hf O O O O O U U O O O Ca O O O O U O O O Ca Ca O Ca U", "tags": "011101000101001110010010000011001100010010101110111010100001101011110111112211121121222211222112111112122111222222221111121112121221121222211222111111111111111111111111", "positions_angstrom": [[2.293, 9.936, 7.416], [7.832, 0.602, 10.276], [4.817, 9.123, 11.149], [2.576, 5.728, 10.87], [10.026, 10.475, 7.621], [8.684, 4.661, 11.022], [7.614, 9.796, 6.312], [3.198, 8.731, 6.822], [0.568, 2.601, 8.889], [3.474, 3.928, 16.257], [9.346, 1.275, 5.524], [3.725, 3.342, 14.674], [1.461, 1.271, 8.897], [9.196, 4.045, 5.656], [5.712, 5.589, 11.122], [6.318, 6.623, 9.985], [4.961, 9.136, 12.724], [6.15, 9.936, 8.468], [1.002, 10.329, 8.316], [8.159, 3.75, 12.268], [3.392, 6.002, 7.698], [3.493, 7.612, 7.975], [8.797, 4.483, 13.592], [0.441, 7.893, 6.022], [5.853, 1.203, 6.506], [0.282, 7.858, 7.663], [1.754, 5.787, 7.764], [6.083, 5.442, 6.964], [9.205, 6.827, 12.405], [5.347, 0.179, 10.812], [0.398, 6.431, 8.474], [9.341, 2.633, 6.445], [7.902, 6.958, 10.151], [4.036, 3.598, 11.033], [2.081, 8.043, 5.75], [0.166, 2.857, 7.347], [4.703, 9.292, 6.34], [2.991, 4.387, 10.049], [6.062, 10.117, 6.852], [10.09, 9.16, 5.44], [4.532, 4.329, 13.54], [6.029, 2.026, 8.967], [1.968, 6.393, 12.247], [9.2, 10.286, 6.216], [0.953, 9.437, 9.693], [1.58, 3.68, 9.602], [1.877, 9.234, 11.027], [9.614, 5.577, 7.878], [9.918, 0.124, 11.829], [5.148, 4.313, 12.031], [9.838, 2.218, 9.87], [6.267, 6.156, 8.406], [1.262, 7.872, 11.797], [4.55, 5.86, 6.497], [2.373, 2.823, 14.032], [10.116, 6.56, 5.51], [7.469, 5.895, 6.19], [5.995, 3.833, 6.967], [8.076, 2.392, 7.425], [6.361, 0.571, 9.626], [3.359, 8.896, 10.492], [9.087, 5.544, 6.301], [9.15, 1.23, 10.986], [3.85, 4.76, 8.668], [2.046, 10.264, 12.23], [0.737, 5.399, 12.764], [5.666, 8.041, 10.302], [9.11, 6.216, 10.864], [6.465, 2.39, 7.45], [8.821, 2.3, 12.184], [0.005, 6.432, 10.034], [9.849, 5.744, 13.537], [6.428, 4.651, 20.881], [8.204, 0.841, 20.443], [4.694, 0.579, 22.55], [8.186, 1.841, 24.129], [2.915, 10.004, 20.789], [1.299, 6.165, 20.405], [6.429, 3.452, 19.093], [6.432, 2.992, 24.558], [7.994, 4.824, 18.885], [6.456, 8.672, 19.351], [9.932, 4.427, 23.027], [9.912, 10.002, 20.939], [4.693, 5.829, 22.545], [9.939, 0.55, 24.503], [1.182, 0.584, 22.546], [4.688, 7.088, 24.126], [4.79, 10.058, 18.916], [9.883, 7.226, 20.718], [9.941, 8.242, 24.556], [8.189, 8.557, 22.743], [4.691, 8.556, 22.738], [1.11, 2.768, 18.698], [9.804, 0.944, 16.495], [4.687, 1.841, 24.129], [6.415, 9.938, 20.934], [4.653, 6.025, 20.446], [6.444, 0.396, 16.9], [9.787, 3.557, 19.031], [6.467, 7.221, 20.756], [1.183, 1.842, 24.128], [2.738, 1.343, 16.957], [1.183, 3.308, 22.736], [1.185, 7.092, 24.123], [10.35, 5.75, 18.308], [0.77, 10.394, 18.816], [0.872, 9.924, 16.728], [6.442, 0.551, 24.501], [4.686, 3.303, 22.734], [2.935, 5.799, 24.488], [9.939, 9.679, 23.03], [8.182, 5.834, 22.546], [2.934, 4.422, 23.024], [8.183, 3.307, 22.738], [1.177, 5.832, 22.543], [8.125, 7.454, 18.811], [4.747, 2.169, 18.517], [6.677, 3.186, 16.95], [9.89, 8.714, 19.276], [2.957, 4.729, 20.91], [2.936, 8.239, 24.554], [2.946, 2.026, 20.317], [4.618, 0.911, 20.429], [4.64, 9.966, 15.226], [6.436, 5.799, 24.502], [9.984, 4.691, 20.764], [6.436, 8.241, 24.56], [3.087, 8.672, 19.167], [6.442, 9.674, 23.032], [8.194, 0.584, 22.548], [1.158, 1.026, 20.392], [8.187, 6.106, 20.474], [6.434, 4.426, 23.029], [4.822, 4.712, 18.838], [9.934, 2.993, 24.556], [2.936, 0.55, 24.497], [8.188, 7.089, 24.13], [2.935, 2.991, 24.554], [2.179, 5.288, 18.607], [7.528, 6.38, 16.141], [1.188, 8.559, 22.732], [9.932, 5.8, 24.498], [2.939, 9.675, 23.029], [9.91, 2.043, 20.544], [0.992, 9.847, 14.758], [4.758, 2.083, 14.957], [10.004, 6.489, 14.93], [4.769, 7.526, 18.916], [3.035, 3.591, 18.321], [8.132, 1.984, 16.444], [9.369, 3.83, 16.929], [6.398, 1.966, 20.522], [2.966, 6.756, 13.389], [1.001, 1.343, 13.351], [8.22, 2.211, 18.759], [3.035, 7.235, 20.752], [7.72, 1.449, 14.634], [8.135, 9.948, 19.022], [9.057, 6.116, 16.997], [2.712, 9.198, 17.223], [6.554, 3.459, 12.238], [1.256, 7.836, 19.21], [5.784, 0.666, 13.503], [3.115, 8.824, 14.02], [10.086, 8.47, 17.184], [10.172, 8.899, 13.189], [4.528, 0.667, 16.747]]}, "structure_after_r2SCAN": {"cell_angstrom": [10.5, 10.5, 30.0], "elements": "O O Si O O O O Si Si O O Si O O O Si O O Si Si Si O O Si O O O Si O O Si Si O O O O O Si Si O O O Si Si O O Si O O Si O O O O O O O O O Si O Si Si O O O O Si Si O O Si O Hf O Hf O Hf Hf O O Hf Hf O O O O Hf O O O O O O O Hf O Hf O Hf O Hf O O Hf O O Hf O O O Hf O Hf O O O O O Hf O O O Hf O O O O Hf Hf O Hf Hf Hf O O O Hf O O O O O Hf O O O O O U U O O O Ca O O O O U O O O Ca Ca O Ca U", "tags": "011101000101001110010010000011001100010010101110111010100001101011110111112211121121222211222112111112122111222222221111121112121221121222211222111111111111111111111111", "positions_angstrom": [[2.293, 9.936, 7.416], [7.745, 0.627, 10.368], [4.774, 9.084, 11.102], [2.613, 5.759, 10.879], [10.026, 10.475, 7.621], [8.674, 4.7, 10.922], [7.614, 9.796, 6.312], [3.198, 8.731, 6.822], [0.568, 2.601, 8.889], [3.375, 4.186, 15.93], [9.346, 1.275, 5.524], [3.573, 3.627, 14.348], [1.461, 1.271, 8.897], [9.196, 4.045, 5.656], [5.783, 5.66, 11.05], [6.376, 6.692, 9.929], [4.902, 9.088, 12.673], [6.15, 9.936, 8.468], [1.002, 10.329, 8.316], [8.172, 3.788, 12.175], [3.392, 6.002, 7.698], [3.493, 7.612, 7.975], [8.76, 4.564, 13.508], [0.441, 7.893, 6.022], [5.853, 1.203, 6.506], [0.282, 7.858, 7.663], [1.754, 5.787, 7.764], [6.083, 5.442, 6.964], [9.135, 6.883, 12.283], [5.238, 0.174, 10.763], [0.398, 6.431, 8.474], [9.341, 2.633, 6.445], [7.966, 7.026, 9.999], [4.086, 3.612, 10.963], [2.081, 8.043, 5.75], [0.166, 2.857, 7.347], [4.703, 9.292, 6.34], [2.984, 4.407, 10.047], [6.062, 10.117, 6.852], [10.09, 9.16, 5.44], [4.567, 4.555, 13.369], [6.029, 2.026, 8.967], [1.952, 6.438, 12.234], [9.2, 10.286, 6.216], [0.958, 9.418, 9.667], [1.567, 3.682, 9.63], [1.923, 9.258, 10.971], [9.614, 5.577, 7.878], [9.94, 0.145, 11.741], [5.203, 4.387, 11.898], [9.792, 2.2, 9.796], [6.267, 6.156, 8.406], [1.285, 7.964, 11.841], [4.55, 5.86, 6.497], [2.21, 3.225, 13.66], [10.116, 6.56, 5.51], [7.469, 5.895, 6.19], [5.995, 3.833, 6.967], [8.076, 2.392, 7.425], [6.313, 0.57, 9.626], [3.354, 8.738, 10.422], [9.087, 5.544, 6.301], [9.128, 1.248, 10.947], [3.85, 4.76, 8.668], [2.235, 10.432, 11.988], [0.675, 5.442, 12.608], [5.752, 8.108, 10.278], [9.112, 6.252, 10.763], [6.465, 2.39, 7.45], [8.908, 2.371, 12.124], [0.054, 6.454, 10.032], [9.819, 5.822, 13.382], [6.27, 5.139, 20.396], [8.05, 1.302, 19.972], [4.537, 1.072, 22.07], [8.029, 2.334, 23.649], [2.759, 10.476, 20.336], [1.109, 6.617, 19.92], [6.282, 3.903, 18.608], [6.275, 3.485, 24.078], [7.833, 5.273, 18.43], [6.304, 9.145, 18.863], [9.775, 4.919, 22.547], [9.767, 10.488, 20.462], [4.536, 6.322, 22.065], [9.782, 1.043, 24.023], [1.026, 1.077, 22.066], [4.531, 7.581, 23.646], [4.606, 10.493, 18.481], [9.713, 7.709, 20.252], [9.785, 8.734, 24.076], [8.032, 9.05, 22.263], [4.534, 9.048, 22.258], [0.954, 3.173, 18.321], [9.712, 1.422, 15.992], [4.53, 2.334, 23.649], [6.252, 10.424, 20.444], [4.52, 6.503, 19.96], [6.308, 0.917, 16.63], [9.643, 3.998, 18.602], [6.321, 7.716, 20.278], [1.027, 2.334, 23.648], [2.508, 1.657, 16.576], [1.026, 3.801, 22.256], [1.028, 7.585, 23.643], [10.164, 6.2, 17.962], [0.678, 10.813, 18.402], [0.782, 10.443, 16.318], [6.286, 1.044, 24.021], [4.529, 3.796, 22.254], [2.778, 6.292, 24.008], [9.782, 10.171, 22.55], [8.025, 6.327, 22.066], [2.778, 4.915, 22.544], [8.026, 3.8, 22.258], [1.02, 6.325, 22.063], [7.966, 7.898, 18.314], [4.573, 2.613, 18.105], [6.545, 3.637, 16.47], [9.749, 9.182, 18.813], [2.792, 5.177, 20.376], [2.779, 8.732, 24.074], [2.806, 2.496, 19.896], [4.483, 1.368, 19.984], [4.668, 10.194, 15.015], [6.28, 6.292, 24.022], [9.828, 5.167, 20.314], [6.279, 8.734, 24.08], [2.919, 9.111, 18.733], [6.285, 10.167, 22.552], [8.037, 1.076, 22.068], [1.001, 1.501, 19.953], [8.025, 6.578, 20.008], [6.278, 4.919, 22.549], [4.666, 5.162, 18.376], [9.777, 3.486, 24.076], [2.779, 1.042, 24.016], [8.031, 7.582, 23.65], [2.778, 3.483, 24.074], [1.99, 5.694, 18.074], [7.45, 6.826, 15.619], [1.031, 9.051, 22.252], [9.776, 6.293, 24.018], [2.782, 10.167, 22.549], [9.739, 2.514, 20.112], [0.984, 10.116, 14.404], [4.493, 2.256, 14.551], [10.033, 6.703, 14.692], [4.62, 7.972, 18.438], [2.882, 4.014, 17.991], [7.991, 2.416, 15.978], [9.251, 4.272, 16.521], [6.25, 2.446, 20.053], [2.853, 6.743, 13.47], [1.074, 1.486, 12.992], [8.075, 2.66, 18.299], [2.877, 7.676, 20.27], [7.459, 1.676, 14.293], [7.999, 10.392, 18.569], [8.9, 6.542, 16.606], [2.604, 9.562, 16.756], [6.574, 3.482, 12.116], [1.099, 8.26, 18.736], [5.582, 0.769, 13.175], [3.102, 8.826, 14.077], [9.967, 8.968, 16.733], [10.06, 8.942, 13.156], [4.358, 1.027, 16.38]]}, "run_times": ["melt and quench of 2 cells with the learned potential PET-MAD, 64 runs (168 atoms): 3,967 to 7,503 s each on 4 vCPUs (AMD EPYC).", "r²SCAN relaxation, 128 runs (168 atoms): 435 to 2,648 s each on 16 vCPUs (AMD EPYC, Intel Xeon).", "HSE06 single point, 4 runs (168 atoms): 721 to 2,052 s each on 16 vCPUs (AMD EPYC, Intel Xeon)."]}